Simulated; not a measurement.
{"formula": "LaPdBi", "space_group": "F-43m", "property": "relaxed structure and ground state", "method": {"name": "revPBE+D3", "program": "dft", "in_general": "The crystal is relaxed with density functional theory in a plane-wave PAW code, using revPBE+D3, with spin. That is revPBE, a GGA functional, with the D3(BJ) correction for dispersion forces. DFT starts from a learned potential's guess (PET-MAD or PET-OMat) where that lies near the starting structure, and from the starting structure too where the guess goes far. A few collinear magnetic orders are tried wherever a moment survives, and the relaxation keeps the starting symmetry unless such an order lowers it. All this is at 0 K, for perfectly ordered crystals, without zero-point energy, spin–orbit coupling or a Hubbard U.", "caveats": ["Spin–orbit coupling, which is left out, may narrow or close this gap. In our tests on 266 insulators with bismuth, pooled over methods from PBE and r²SCAN to hybrids and G₀W₀, it took 0.45 eV off the gap in the median, and up to 1.7."]}, "structure": {"cell": {"a": 6.827}, "sites": [["La", "4a", 0, 0, 0], ["Pd", "4c", 0.25, 0.25, 0.25], ["Bi", "4b", 0.5, 0.5, 0.5]], "relaxed_in": "revPBE+D3", "starting_structure": "a calculated one from the Materials Project", "before_relaxation": {"space_group": "F-43m", "cell": {"a": 6.925}, "sites": [["La", "4a", 0, 0, 0], ["Pd", "4c", 0.25, 0.25, 0.25], ["Bi", "4b", 0.5, 0.5, 0.5]]}}, "values": {"volume_Å3_per_atom": 26.52, "density_g_per_cm3": 9.48, "formation_energy_eV_per_atom": -0.927, "band_gap_eV": 0.32, "least_direct_gap_eV": 0.6, "magnetic_order": "none"}, "notes_on_the_results": {"notes": ["Relaxed LaPdBi: space group F-43m, 3 atoms in the primitive cell, 26.52 Å³ per atom, 9.48 g/cm³", "Neighbours: La has 4 Pd at 2.96 Å and 6 Bi at 3.41 Å. Pd has 4 Bi at 2.96 Å and 4 La at 2.96 Å. Bi has 4 Pd at 2.96 Å and 6 La at 3.41 Å.", "Formation energy: −0.927 eV per atom, from double hcp La (space group P6_3/mmc), fcc Pd (space group Fm-3m) and rhombohedral Bi (space group R-3m).", "Magnetism: no moments survive from a start with parallel spins.", "Band gap (revPBE+D3): 0.32 eV, indirect, from Γ to a point near k = (0.73, 0, 0). The least direct gap is 0.60 eV, at Γ. Spin–orbit coupling, which is left out, may narrow or close this gap. In our tests on 266 insulators with bismuth, pooled over methods from PBE and r²SCAN to hybrids and G₀W₀, it took 0.45 eV off the gap in the median, and up to 1.7. Here k is in the reciprocal axes of the conventional cell."]}, "run_times": {"this_calculation": ["revPBE+D3 single point, 4 runs (3 atoms): from 8 s (5×5×5 k-mesh, spin-polarised) to 12 s (5×5×5 k-mesh, spin-polarised, light settings) on 4 vCPUs, summing to 42 s.", "revPBE+D3 relaxation (3 atoms, 6×6×6 k-mesh, 4 steps): 5 s on 4 vCPUs (AMD EPYC).", "revPBE+D3 single point with band energies, 2 runs (3 atoms, 7×7×7 k-mesh): 8 s (bands at 69 k-points) and 8 s (bands at 8 k-points) on 4 vCPUs.", "s-dftd3, D3 dispersion energies at several volumes (3 atoms): 2 s on 4 vCPUs (AMD EPYC).", "Together these used 4.3 vCPU-minutes."]}}